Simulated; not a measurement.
{"title": "A matched pair for the selective deposition of HfO₂: HfCl₄, with BuPO₃H₂ as the inhibitor, on W(110) and on SiO₂", "precursor": "HfCl₄ [hafnium tetrachloride]", "inhibitor": "BuPO₃H₂ [butylphosphonic acid]", "co-reactant": "H₂O [water]", "series": ["Selective deposition: HfCl₄ [hafnium tetrachloride], after BuPO₃H₂ [butylphosphonic acid], on two surfaces. The first is each member in turn, and the second is amorphous SiO₂ with 4.1 OH per nm²", "Selective deposition: each precursor, after BuPO₃H₂ [butylphosphonic acid], on two surfaces. The first is bare W(110), and the second is amorphous SiO₂ with 4.1 OH per nm²", "Selective deposition: HfCl₄ [hafnium tetrachloride], after each inhibitor, on two surfaces. The first is bare W(110), and the second is amorphous SiO₂ with 4.1 OH per nm²"], "method": "Plane-wave PAW DFT, on periodic slabs. Learned potentials quenched any glass and proposed the poses and paths, and r²SCAN+rVV10 refined the lowest, so it gives the structures, bond lengths and charges. The other functionals' energies are single points on those structures, with hybrids only where the slab has a gap. A lower pose or path may exist, and only a few sorts of first reaction were searched. On a layer those were up to three sorts at what is left of the surface, and one attack on the inhibitor.", "known_errors": "Such calculations failed our test of whether they predict a measured selectivity. A kinetic rule, which we fixed beforehand, turned their energies into a call of growth on one surface, on the other, or with no selectivity. It was right for 22 of 50 published cases (44%), where always saying “no selectivity” is right for 25. Of the 25 selective cases it got 6 and had 3 backwards, and it called 9 of the other 25 selective. Where all the functionals agreed it was right for 19 of 38. On 24 further cases it got 11, as does that same guess. This tests the slabs, the energies and that rule together, and says nothing of any one energy's accuracy. The simpler comparisons of rates that are given here weren't tested themselves, and neither they nor the methods' agreement should be read as a forecast of whether or where a film grows. Each surface is one small, ideal patch, which is taken to stay as it is. A rate is that of the most reactive site that was found, however scarce, so a face with few such sites can seem as reactive as one with many. Steps, grain boundaries, dirt, later reactions, the precursor's decomposition in the gas and the growth of nuclei are left out, so a ratio of first steps' rates isn't a film's selectivity. This method's transition states missed our check against measurements: r²SCAN+rVV10 put 18 of 19, mostly of small molecules on silicon and metals, lower against the gas than experiments do, and was off by 0.38 eV on average (76% of their mean size, or 3.7 decades in a rate at 250 °C), and rev-vdW-DF2 by 0.30 eV (59%). A second check judged r²SCAN+rVV10's mean errors by pass marks that we fixed beforehand. Its measurements are mostly of small molecules, and its desorptions mostly of weakly bound ones, near 200 K. The 55 free-energy barriers to desorption from metals were 22% off, mostly too high, which passes, but is no better than guessing one value for all (rev-vdW-DF2 was 30% off, mostly too low, and misses). Without Au and Ag r²SCAN+rVV10's error is 32%, which would miss. The 31 on bare oxides and graphite were 18% off, which passes (rev-vdW-DF2 was 29% off, and misses). The 20 prefactors of desorption were 1.5 decades off, mostly too high, which only just passes, but is no better than guessing one value for all. The 16 free-energy barriers to a first reaction on metals were 26% off, mostly too low, which misses (rev-vdW-DF2 was 26% off, mostly too low, and misses). The 14 free-energy barriers to a layer's decomposition on metals were 51% off, mostly too high, which misses, and is no better than guessing one value for all (rev-vdW-DF2 was 50% off, and misses). The worst was four times too high, in a perfect layer that left its fragments no free site, and 3 more layers gave no value. The 10 chances that a precursor reacts at a collision were 4.2 decades off, too high in 8, which misses, and is no better than guessing one value for all (rev-vdW-DF2 was 4.0 decades off, too high in 8, and misses). About half of those references are our estimates from the dose that saturates a face, whereas the calculation is for its best site. The 12 chances that H₂ or CH₄ reacts at a collision with a metal were 1.6 decades off, too high in 12, which passes (rev-vdW-DF2 was 1.0 decades off, too high in 10, and passes). The 43 full layers' densities were 27% off, which misses. On metals the outcome was right for 42 of 43 molecules that react on heating, and 18 of 27 that leave whole, which misses. Another 5 of its slowest cases hadn't ended. No rate was checked for a precursor of Mo, Ru or Hf, on a native oxide, or for any precursor on a layer. The SiO₂ slab isn't in its lowest form. The values here count from the slab as it was prepared, unless they say otherwise.", "definitions": "Energies are electronic ones, in eV, with no zero-point term. A binding energy, a top and a reaction energy count from the surface and the molecule apart, and are negative where they lie lower. A reaction's top is its highest saddle, or what stands in for one, and its products may lie higher still. Its barrier is that top above the whole molecule's bound state, as it's given. No barrier was searched between that state and the gas or a path's start, so the desorption barrier is taken as the binding's size. A reaction's values are those of the site where its path was followed, and its product may lie lower at another. A table of the fastest reaction's rates takes each method's own fastest at each temperature. But on a layer each reaction's way in from the gas was followed too, and gives the top where it's the harder step. A layer's loss counts from the intact layer, with any co-reactant apart. It's that of one of the better-held molecules, so a weaker one may go sooner, and the last ones later. A method that has no value for it is given r²SCAN+rVV10's in the fates. Those and the uptakes are a freshly dosed layer's, before any co-reactant. A star marks what is bound to the surface, and ·H a molecule or ligand that has taken up a hydrogen.", "rates": {"about": "Rates are by transition-state theory, from each named method's energies on r²SCAN+rVV10's structures, with a value for each temperature. The spread is the range of the methods' logarithms. rev-vdW-DF2 and optB88-vdW are close kin, so their agreement shows little. Gases are ideal, with their translation, rigid rotation, symmetry number and spin. Calculated vibrations are r²SCAN+rVV10's harmonic ones, of the whole molecule and of the surface's light atoms that it engages. A small imaginary one counts as real, and any under 50 cm⁻¹ is raised to that. Vibrations from the clean face are r²SCAN+rVV10's harmonic ones for the same sort of state without the inhibitor, so they leave out any entropy that crowding takes. Estimated vibrations come from a rule of ours, which turns a gas's rigid motions into soft vibrations and is fitted to calculated ones, so their prefactors are only typical ones. On 919 calculated states, most of them outside that fit, it misses the free energy's thermal part by 12% on average (about 13-fold in a rate at 280 °C), and by far more with bulky ligands, so it's shifted to match a like calculated state where there is one. Every site is taken to cover 0.2 nm², to match the calculated one, to ignore its neighbours and to trap each molecule that strikes it while it's empty. Desorption follows from that by detailed balance. “At once” marks a constant over kT/h, about 10¹³ s⁻¹, where this theory fails and no spread is given. A reaction's rate is how fast an unreacted site is converted for good, if that were its only reaction. A product can fall back until its by-product leaves, or until a further step uses it up, which is assumed to take a second. Only the time that a site spends unreacted is counted, so a rate can exceed that step's. A layer's group that leaves as a molecule counts as lost only once it's in the gas. An H atom that splits off an arriving molecule on a metal is assumed not to return. The rate includes the wait for a molecule, so it can't exceed the collisions, and methods that all reach that limit may still differ on the barrier. Tunnelling, other conformers and a weakly bound molecule's free gliding are left out, so the spread isn't the whole error. These are single steps on an ideal face, and not rates of growth.", "celsius": [150, 250, 350], "pressures_Pa": {"precursor": 10, "inhibitor": 100, "co-reactant": 100}}, "surfaces": {"W(110)": {"is": "bare W(110)", "work_function_eV": {"r²SCAN+rVV10": 4.99}}, "SiO₂": {"is": "amorphous SiO₂ with 4.1 OH per nm²", "note": "This is one patch of 1.5 nm² of one glass, whose sites differ from each other and from other patches'. It has strained small rings, and hollows about 5 Å deep.", "slab's_band_edges_from_the_vacuum_eV": {"r²SCAN+rVV10": {"highest_filled": -8.15, "lowest_empty": -1.93}, "HSE06-D3(BJ)": {"highest_filled": -9.09, "lowest_empty": -1.75}}}}, "precursor_on_the_clean_surfaces": {"W(110)": {"cell": "1.13 nm², 64 atoms before the gas, 3×3 k-points and 510 eV", "whole_molecule": {"held_by": "4 bonds between its Hf and the face's W and 3 bonds between its Cl and the face's W", "shortest_distances_Å": {"its Hf to the face's W": 2.76, "its Cl to the face's W": 2.51}, "its_most_stretched_bond": "Hf–Cl, by 10%", "bader_charge_of_the_bound_molecule_e": -0.65, "binding_energy_eV": {"r²SCAN+rVV10": -3.09, "rev-vdW-DF2": -2.74, "optB88-vdW": -2.7, "spread": "0.39 eV (13%)"}, "vibrations": "calculated", "desorption": {"log10_prefactor_per_second_at_250_C": 17.4, "log10_rate_constant_per_second": {"r²SCAN+rVV10": [-18.1, -11.3, -6.7], "rev-vdW-DF2": [-14.0, -8.0, -3.9], "optB88-vdW": [-13.5, -7.6, -3.6], "spread": [4.6, 3.7, 3.1]}}}, "fastest_reaction_by_r²SCAN+rVV10_at_250_C": {"equation": "HfCl₄ → HfCl₃* + Cl*", "doubts": ["Some of these results are doubtful; see the notes after them."], "sort": "scission of its Hf–Cl bond", "lengths_at_its_top_Å": {"Hf–Cl, parting": 3.27}, "bader_charge_of_the_gas's_atoms_at_its_end_e": -1.16, "reaction_energy_eV": {"rev-vdW-DF2": -2.66, "optB88-vdW": -2.48}, "vibrations": "calculated", "log10_prefactor_per_second_at_250_C": 12.2, "notes_on_the_results": {"doubts": ["By r²SCAN+rVV10 at 250 °C its product mostly falls back, so its rate rests on the assumed further step, and would be higher if that is quicker, as when its parts move apart on the metal or one of them desorbs."]}}}, "SiO₂": {"cell": "1.45 nm², 101 atoms before the gas, 1×1 k-points and 540 eV", "whole_molecule": {"held_by": "2 bonds between its Hf and the face's O and 2 hydrogen bonds between its Cl and the face's H", "shortest_distances_Å": {"its Hf to the face's O": 2.32, "its Cl to the face's H": 2.36}, "its_most_stretched_bond": "Hf–Cl, by 6%", "bader_charge_of_the_bound_molecule_e": -0.04, "binding_energy_eV": {"r²SCAN+rVV10": -1.32, "rev-vdW-DF2": -1.03, "optB88-vdW": -1.28, "HSE06-D3(BJ)": -1.36, "ωB97M-V": -1.44, "spread": "0.41 eV (31%)"}, "vibrations": "calculated", "desorption": {"log10_prefactor_per_second_at_250_C": 17.4, "log10_rate_constant_per_second": {"r²SCAN+rVV10": [3.0, 5.7, 7.6], "rev-vdW-DF2": [6.4, 8.5, 9.9], "optB88-vdW": [3.5, 6.2, 8.0], "HSE06-D3(BJ)": [2.5, 5.4, 7.3], "ωB97M-V": [1.6, 4.6, 6.7], "spread": [4.8, 3.9, 3.2]}}}, "fastest_reaction_by_r²SCAN+rVV10_at_250_C": {"equation": "O–H* + HfCl₄ → O–HfCl₃* + HCl", "sort": "exchange of its Cl with the face's O–H", "lengths_at_its_top_Å": {"O–H, parting": 1.39, "H–Cl, forming": 1.43, "Hf–O, forming": 2.1}, "reaction_energy_with_the_by_product_in_the_gas_eV": {"r²SCAN+rVV10": -0.56, "rev-vdW-DF2": -0.43, "optB88-vdW": -0.59, "HSE06-D3(BJ)": -0.66, "ωB97M-V": -0.67, "spread": "0.24 eV (43%)"}, "desorption_barrier_of_the_by_product_eV": {"r²SCAN+rVV10": 0.5, "rev-vdW-DF2": 0.4, "optB88-vdW": 0.49, "HSE06-D3(BJ)": 0.43, "ωB97M-V": 0.49, "spread": "0.10 eV (20%)"}, "vibrations": "calculated", "log10_prefactor_per_second_at_250_C": 12.5}}}, "inhibitor_on_the_clean_surfaces": {"W(110)": {"cell": "1.13 nm², 64 atoms before the gas, 3×3 k-points and 540 eV", "whole_molecule": {"held_by": "1 bond between its O and the face's W", "shortest_distances_Å": {"its O to the face's W": 2.05}, "its_most_stretched_bond": "O–H, by 4%", "bader_charge_of_the_bound_molecule_e": -0.1, "binding_energy_eV": {"r²SCAN+rVV10": -2.02, "rev-vdW-DF2": -1.74, "optB88-vdW": -1.84, "spread": "0.28 eV (14%)"}, "vibrations": "calculated", "desorption": {"log10_prefactor_per_second_at_250_C": 19.5, "log10_rate_constant_per_second": {"r²SCAN+rVV10": [-4.1, 0.4, 3.4], "rev-vdW-DF2": [-0.9, 3.0, 5.6], "optB88-vdW": [-2.0, 2.1, 4.9], "spread": [3.2, 2.6, 2.2]}}}, "fastest_reaction_by_r²SCAN+rVV10_at_250_C": {"equation": "BuPO₃H₂ → O₂P(OH)Bu* + H*, by O–H scission", "doubts": ["Some of these results are doubtful; see the notes after them."], "sort": "scission of its O–H bond", "lengths_at_its_top_Å": {"O–H, parting": 1.14}, "bader_charge_of_the_gas's_atoms_at_its_end_e": -1.26, "reaction_energy_eV": {"r²SCAN+rVV10": -3.89, "rev-vdW-DF2": -3.4, "optB88-vdW": -3.48, "spread": "0.49 eV (13%)"}, "vibrations": "calculated", "notes_on_the_results": {"doubts": ["Its reaction energy is that of a lower form of the product, to which no way was calculated."]}}, "other_reactions": [{"equation": "BuPO₃H₂ → C₄H₁₀O₃P* + H*, by C–H scission", "doubts": ["Some of these results are doubtful; see the notes after them."], "r²SCAN+rVV10": {"reaction_energy_eV": -2.58}, "notes_on_the_results": {"doubts": ["Its reaction energy is that of a lower form of the product, to which no way was calculated."]}}]}, "SiO₂": {"cell": "1.45 nm², 101 atoms before the gas, 1×1 k-points and 540 eV", "whole_molecule": {"held_by": "2 hydrogen bonds between its O and the face's H and 2 hydrogen bonds between its H and the face's O", "shortest_distances_Å": {"its O to the face's H": 1.61, "its H to the face's O": 1.77}, "bader_charge_of_the_bound_molecule_e": 0.02, "binding_energy_eV": {"r²SCAN+rVV10": -1.62, "rev-vdW-DF2": -1.52, "optB88-vdW": -1.73, "HSE06-D3(BJ)": -1.7, "ωB97M-V": -1.57, "spread": "0.21 eV (13%)"}, "vibrations": "calculated", "desorption": {"log10_prefactor_per_second_at_250_C": 20.7, "log10_rate_constant_per_second": {"r²SCAN+rVV10": [2.3, 5.8, 8.2], "rev-vdW-DF2": [3.5, 6.8, 9.0], "optB88-vdW": [1.0, 4.8, 7.3], "HSE06-D3(BJ)": [1.3, 5.0, 7.5], "ωB97M-V": [2.9, 6.3, 8.6], "spread": [2.5, 2.0, 1.7]}}}, "fastest_reaction_by_r²SCAN+rVV10_at_250_C": {"equation": "OH* + BuPO₃H₂ → O₂P(OH)Bu* + H₂O", "sort": "condensation of its O–H with the face's O–H group", "lengths_at_its_top_Å": {"O–H, parting": 1.57, "Si–O, parting": 2.0, "H–O, forming": 1.0, "Si–O, forming": 1.71}, "reaction_energy_with_the_by_product_in_the_gas_eV": {"r²SCAN+rVV10": -0.85, "rev-vdW-DF2": -0.8, "optB88-vdW": -0.96, "HSE06-D3(BJ)": -0.97, "ωB97M-V": -0.88, "spread": "0.17 eV (20%)"}, "the_same_with_the_product_settled_to_a_lower_form_which_the_rates_do_not_use_eV": {"r²SCAN+rVV10": -1.06, "rev-vdW-DF2": -1.01, "optB88-vdW": -1.19, "HSE06-D3(BJ)": -1.18, "ωB97M-V": -1.04, "spread": "0.18 eV (17%)"}, "desorption_barrier_of_the_by_product_eV": {"r²SCAN+rVV10": 0.46, "rev-vdW-DF2": 0.36, "optB88-vdW": 0.41, "HSE06-D3(BJ)": 0.38, "ωB97M-V": 0.41, "spread": "0.10 eV (22%)"}, "vibrations": "calculated", "log10_prefactor_per_second_at_250_C": 12.1}, "other_reactions": [{"equation": "BuPO₃H₂ → O₂P(OH)Bu* + H*, by O–H scission, opening one of the face's Si–O bonds", "doubts": ["Some of these results are doubtful; see the notes after them."], "r²SCAN+rVV10": {"reaction_energy_eV": -1.45}, "notes_on_the_results": {"doubts": ["At 250 °C its product mostly falls back.", "Its top has no imaginary vibration among the atoms that were moved, so it's very flat, or needs more of the face to move.", "Its reaction energy is that of a lower form of the product, to which no way was calculated."]}}]}}, "inhibitor_layers": {"W(110)": {"form": "a layer of PC₄H₁₀O₃ from BuPO₃H₂, held by O–W bonds (BuPO₃H₂ → PC₄H₁₀O₃* + ½ H₂)", "doubts": ["Some of these results are doubtful; see the notes after them."], "molecules_in_the_cell": 8, "molecules_per_nm2": 5.4, "height_Å": 8.8, "bonds_to_the_face": {"O–W": {"for_each_molecule": 2.2, "mean_Å": 2.17}}, "share_of_the_face_hidden_from_above": 1.0, "widest_opening_from_above_Å": 0.1, "widest_opening_with_one_missing_Å": 0.1, "energy_of_adding_the_first_eV": {"r²SCAN+rVV10": -2.98, "rev-vdW-DF2": -2.68, "optB88-vdW": -2.82, "spread": "0.30 eV (10%)"}, "loss_by_heat": {"equation": "PC₄H₁₁O₃* → PC₄H₁₀O₂* + HO*", "doubts": ["An acid's layer on a metal may also decompose by C–H scission, which wasn't searched, and so may go far sooner than this.", "Some of these results are doubtful; see the notes after them."], "vibrations": "estimated", "notes_on_the_results": {"doubts": ["By r²SCAN+rVV10 at 250 °C its product mostly falls back, so its rate of crossing is an upper limit on its decomposing by this path.", "Its top has no imaginary vibration among the atoms that were moved, so it's very flat, or needs more of the face to move.", "In PC₄H₁₁O₃* → PC₄H₁₀O₂* + HO* nothing was followed to the gas. Its products lie where the path ended, which may be far above their lowest places. So the molecule may decompose nearly as fast as it crosses that top."]}}, "loss_by_H₂O": {"equation": "C₄H₁₀O₃P* + H₂O → BuPO₃H₂ + OH*", "doubts": ["Some of these results are doubtful; see the notes after them."], "note": "In r²SCAN+rVV10 its top is crossed far faster than this, and the rate is set by the escape of what leaves.", "vibrations": "calculated", "notes_on_the_results": {"doubts": ["Bonds other than its own changed too, and the energies include that.", "The layer is crowded, in that its weakest molecule gains 0.5 eV less than a lone one in r²SCAN+rVV10. Any one molecule's loss can relieve that, so a fast loss may only thin the layer.", "At the end of the path of C₄H₁₀O₃P* + H₂O → BuPO₃H₂ + OH*, what should leave has given a proton back to the co-reactant. So that state isn't the equation's products, and no energy is given for those on the surface."]}}, "notes_on_the_results": {"doubts": ["The program warned of the cell with 8 molecules (density in vacuum).", "The program warned of the cell with 9 molecules (density in vacuum)."]}}, "SiO₂": {"form": "a layer of PC₄H₁₀O₃ from BuPO₃H₂, held by O–Si bonds, in place of some of the face's OH (BuPO₃H₂ + OH* → PC₄H₁₀O₃* + H₂O)", "molecules_in_the_cell": 5, "molecules_per_nm2": 3.4, "height_Å": 6.0, "bonds_to_the_face": {"O–Si": {"for_each_molecule": 1.0, "mean_Å": 1.62}}, "hydrogen_bonds": {"the face's O–H to its O": {"for_each_molecule": 0.2, "mean_Å": 1.59}, "its O–H to the face's O": {"for_each_molecule": 0.2, "mean_Å": 1.89}}, "share_of_the_face_hidden_from_above": 0.88, "widest_opening_from_above_Å": 2.2, "widest_opening_with_one_missing_Å": 2.9, "face's_protons_left_in_the_cell": {"O–H": 1}, "energy_of_adding_the_first_eV": {"r²SCAN+rVV10": -1.03, "rev-vdW-DF2": -1.0, "optB88-vdW": -1.17, "HSE06-D3(BJ)": -1.16, "ωB97M-V": -1.01, "spread": "0.17 eV (17%)"}, "loss_by_heat": {"equation": "C₄H₁₀O₃P* + H* → BuPO₃H₂", "doubts": ["Some of these results are doubtful; see the notes after them."], "note": "In r²SCAN+rVV10 its top is crossed far faster than this, and the rate is set by the escape of what leaves.", "reaction_energy_with_the_by_product_in_the_gas_eV": {"r²SCAN+rVV10": 3.76, "rev-vdW-DF2": 3.46, "optB88-vdW": 3.73, "HSE06-D3(BJ)": 3.72, "ωB97M-V": 3.72, "spread": "0.30 eV (8%)"}, "vibrations": "calculated", "notes_on_the_results": {"doubts": ["The layer is crowded, in that its weakest molecule gains 0.4 eV less than a lone one in r²SCAN+rVV10. Any one molecule's loss can relieve that, so a fast loss may only thin the layer.", "At the end of the path of C₄H₁₀O₃P* + H* → BuPO₃H₂, what should leave has given a proton away, and is still bonded to the face's Si. So that state isn't the equation's products, and no energy is given for those on the surface."]}}, "loss_by_H₂O": {"equation": "C₄H₁₀O₃P* + H₂O → BuPO₃H₂ + OH*", "doubts": ["Some of these results are doubtful; see the notes after them."], "vibrations": "calculated", "notes_on_the_results": {"doubts": ["One of its bonds parts where no saddle was located, so its saddle is that of another stage.", "The layer is crowded, in that its weakest molecule gains 0.4 eV less than a lone one in r²SCAN+rVV10. Any one molecule's loss can relieve that, so a fast loss may only thin the layer."]}}}}, "precursor_on_a_full_layer": {"W(110)": {"note": "These take the layer as given, though r²SCAN+rVV10 doesn't show it to stay at 150 or 250 or 350 °C.", "cell": "1.48 nm², with 228 atoms in the slab and its layer, 2×2 k-points and a cutoff of 540 eV", "whole_molecule": {"held_by": "no bond or hydrogen bond, going by distances", "shortest_distances_Å": {"its Hf to an inhibitor's H": 3.37}, "height_of_its_Hf_above_the_undisturbed_layer's_highest_heavy_atom_Å": 2.0, "bader_charge_of_the_bound_molecule_e": -0.12, "binding_energy_eV": {"r²SCAN+rVV10": -0.45, "rev-vdW-DF2": -0.4, "optB88-vdW": -0.58, "spread": "0.18 eV (40%)"}, "vibrations": "estimated", "desorption": {"log10_rate_constant_per_second": {"r²SCAN+rVV10": [12.4, "at once", "at once"], "rev-vdW-DF2": ["at once", "at once", "at once"], "optB88-vdW": [10.9, 12.0, 12.7]}}}, "notes_on_the_results": {"doubts": ["The search met a form of the layer that lies 0.17 eV below the one that it was given, and its energies count from that."]}}, "SiO₂": {"cell": "1.45 nm², with 181 atoms in the slab and its layer, 1×1 k-points and a cutoff of 540 eV", "doubts": ["Some of these results are doubtful; see the notes after them."], "whole_molecule": {"held_by": "bonding of its Hf to an inhibitor's O and hydrogen bonding of its Cl to an inhibitor's H", "shortest_distances_Å": {"its Cl to an inhibitor's H": 2.11, "its Hf to an inhibitor's O": 2.06}, "height_of_its_Hf_above_the_undisturbed_layer's_highest_heavy_atom_Å": -3.4, "bader_charge_of_the_bound_molecule_e": -0.12, "binding_energy_eV": {"r²SCAN+rVV10": -2.01, "rev-vdW-DF2": -1.62, "optB88-vdW": -1.96, "HSE06-D3(BJ)": -2.02, "ωB97M-V": -2.24, "spread": "0.62 eV (31%)"}, "vibrations": "estimated", "desorption": {"log10_prefactor_per_second_at_250_C": 17.2, "log10_rate_constant_per_second": {"r²SCAN+rVV10": [-6.1, -1.7, 1.4], "rev-vdW-DF2": [-1.5, 2.1, 4.5], "optB88-vdW": [-5.5, -1.2, 1.8], "HSE06-D3(BJ)": [-6.2, -1.7, 1.3], "ωB97M-V": [-8.8, -3.8, -0.5], "spread": [7.3, 5.9, 5.0]}}}, "other_reactions": [{"equation": "O–H* + HfCl₄ → O–HfCl₃* + HCl", "doubts": ["Some of these results are doubtful; see the notes after them."], "r²SCAN+rVV10": {"reaction_energy_with_the_by_product_in_the_gas_eV": -0.07}, "notes_on_the_results": {"doubts": ["Its saddle wasn't followed down to the reactants and the products.", "In DFT its products didn't keep the equation's bonds while they lay together on the surface, so only their energy apart is given.", "Other bonds changed too, or an inhibitor was pushed up, and the energies include that."]}}], "notes_on_the_results": {"doubts": ["A proton of the surface has already moved in the bound state, from which no path was searched, so a barrier from it is an upper limit, and a rate that waits on it a lower one.", "Other bonds changed too, or an inhibitor was pushed up, and the energies include that."]}}}, "precursor_on_a_layer_with_one_molecule_missing": {"W(110)": {"note": "These take the layer as given, though r²SCAN+rVV10 doesn't show it to stay at 150 or 250 or 350 °C.", "cell": "1.48 nm², with 210 atoms in the slab and its layer, 2×2 k-points and a cutoff of 540 eV", "not_searched": ["The products of an attack at the O that anchors the inhibitor, with a ligand going to the face's W didn't keep their bonds as DFT relaxed them."], "whole_molecule": {"held_by": "no bond or hydrogen bond, going by distances", "shortest_distances_Å": {"its Hf to an inhibitor's H": 3.08}, "height_of_its_Hf_above_the_undisturbed_layer's_highest_heavy_atom_Å": 1.8, "bader_charge_of_the_bound_molecule_e": -0.16, "binding_energy_eV": {"r²SCAN+rVV10": -0.53, "rev-vdW-DF2": -0.43, "optB88-vdW": -0.65, "spread": "0.22 eV (42%)"}, "vibrations": "estimated", "desorption": {"log10_prefactor_per_second_at_250_C": 16.5, "log10_rate_constant_per_second": {"r²SCAN+rVV10": [11.5, 12.5, 13.1], "rev-vdW-DF2": [12.7, "at once", "at once"], "optB88-vdW": [10.1, 11.3, 12.2], "spread": [2.6, null, null]}}}, "notes_on_the_results": {"doubts": ["The search met a form of the layer that lies 0.16 eV below the one that it was given, and its energies count from that."]}}, "SiO₂": {"cell": "1.45 nm², with 165 atoms in the slab and its layer, 1×1 k-points and a cutoff of 540 eV", "whole_molecule": {"held_by": "bonding of its Hf to an inhibitor's O, hydrogen bonding of its Cl to an inhibitor's H and hydrogen bonding of its Cl to the face's H", "shortest_distances_Å": {"its Cl to an inhibitor's H": 2.13, "its Hf to an inhibitor's O": 2.1}, "height_of_its_Hf_above_the_undisturbed_layer's_highest_heavy_atom_Å": -3.0, "bader_charge_of_the_bound_molecule_e": -0.1, "binding_energy_eV": {"r²SCAN+rVV10": -2.31, "rev-vdW-DF2": -1.99, "optB88-vdW": -2.47, "HSE06-D3(BJ)": -2.4, "ωB97M-V": -2.63, "spread": "0.64 eV (28%)"}, "vibrations": "estimated", "desorption": {"log10_prefactor_per_second_at_250_C": 18.0, "log10_rate_constant_per_second": {"r²SCAN+rVV10": [-9.6, -4.3, -0.8], "rev-vdW-DF2": [-5.8, -1.3, 1.8], "optB88-vdW": [-11.6, -5.9, -2.1], "HSE06-D3(BJ)": [-10.7, -5.2, -1.5], "ωB97M-V": [-13.4, -7.4, -3.3], "spread": [7.6, 6.1, 5.1]}}}, "other_reactions": [{"equation": "O–H* + HfCl₄ → O–HfCl₃* + HCl", "r²SCAN+rVV10": {"reaction_energy_with_the_by_product_in_the_gas_eV": -0.95}}]}}, "comparison": {"about": "These are calculated steps on ideal slabs, and no forecast of whether or where a film grows, even where the methods agree. A rule that we built on such steps called 22 of 50 published cases of selective deposition rightly (44%), where always saying “no selectivity” gets 25. What follows comes from the same states as the rates above. The precursor's uptake is how often an empty site gains it for at least a second. Where the bound molecule stays that long, every collision is assumed to count, less any that a calculated saddle before that state turns back. Otherwise it's the collisions times the chance of its likeliest reaction that leaves its central atom there. It has a range where a product can fall back or carry that atom off, or where the whole molecule, if it ignored its neighbours, would fill most sites but leaves within a second, as the further step that uses that state up takes a second or no time. Where r²SCAN+rVV10 has a by-product leave within that second, its calculated exit is the further step, and gives no range. By our own criterion the inhibitor stays where a lone molecule takes the layer's form within 100 s at 100 Pa, and then can't return to the gas within a second. A form that loses an H to a metal, or an acidic one to a bare metallic nitride's N or a metal's adsorbed O (whose hop to the metal is assumed), stays instead unless it's over 0.2 eV uphill in free energy, with that H adsorbed or gone as H₂ at 0.1 Pa, and always where we lack the H's energy. The layer is then taken to be complete, unless heat removes one of its molecules, or takes one over the top of a scission on a metal (other than a β hydrogen's), within a second, which may only thin it, and the precursor then has no rate. Nor has it where a form that wouldn't last crosses such a top, or loses one of two fragments other than H, sooner than it returns to the gas. Otherwise, where no form stays the surface is taken to be clean, though a few molecules may still break there, and where only another form does, whose layer wasn't calculated, the precursor has no rate. A layer is full by our own cut-off on what a further molecule gains, and a missing molecule's site is as it was before the inhibitor came. Further bonds, cross-links and reactions of a molecule's leftover ligands are left out, and only a few sorts of loss were searched. A form that has given off a by-product is assumed not to return, though on a hydroxylated oxide it might, by taking a neighbouring OH's proton.", "the_inhibitor's_fate": {"W(110)": {"note": "These leave out a possible way of decomposing, which wasn't searched.", "r²SCAN+rVV10": ["thins or decomposes", "thins or decomposes", "thins or decomposes"], "rev-vdW-DF2": ["thins or decomposes", "thins or decomposes", "thins or decomposes"], "optB88-vdW": ["thins or decomposes", "thins or decomposes", "thins or decomposes"]}, "SiO₂": {"r²SCAN+rVV10": ["stays", "stays", "stays"], "rev-vdW-DF2": ["stays", "stays", "stays"], "optB88-vdW": ["stays", "stays", "stays"], "HSE06-D3(BJ)": ["stays", "stays", "stays"], "ωB97M-V": ["stays", "stays", "stays"]}}, "log10_of_the_precursor's_uptake_on_W(110)_over_that_on_SiO₂": {"without the inhibitor": {"r²SCAN+rVV10": [0.0, 0.0, 0.0], "rev-vdW-DF2": [0.1, 0.4, 1.0], "optB88-vdW": [0.0, 0.0, 0.1], "spread": [0.1, 0.4, 1.0]}}, "at_250_C": {"without the inhibitor": "By r²SCAN+rVV10, on W(110) the precursor binds by 3.1 eV and stays, and is assumed to be taken up at every collision, which is an upper limit, as any barrier on its way in is left out. On SiO₂ the precursor is taken up by reacting (O–H* + HfCl₄ → O–HfCl₃* + HCl), at about 10^4 s⁻¹. Its calculated uptake is within tenfold on the two by all 3 methods. It's over 1 s⁻¹ on both by all 3 methods."}}}